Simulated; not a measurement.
{"formula": "LiGeBr3", "space_group": "R3c", "property": "refractive index and optical absorption", "method": {"name": "r²SCAN+rVV10 by independent particles, moved to HSE06's gap, without excitons, local fields, phonons or spin–orbit coupling", "program": "dft", "known_error": "In our tests on 54 crystals with direct gaps over 1.2 eV, it missed the refractive index measured below the gap by 3% on average, while Abbe numbers were about a quarter too high, and absorption near the edge was often only half the measured."}, "notes": ["The onsets share the error of HSE06's gap. In our tests on 31 oxides and halides of Zn, Cd, Ga, In, Ge, Sn or Sb, HSE06's gap was nearly always narrower than the measured one, by 0.55 eV on average.", "If this is a halide perovskite, its gap with the coupling is far too narrow: in our tests by 0.5 eV with germanium, and in static cubic cells by 1.1 to 2.1 with tin and 1.5 with lead.", "The remaining notes are on the crystal's structure and ground state.", "The gap of a halide in r²SCAN+rVV10 is typically 25 to 35% too narrow, by our tests."], "caution": "The crystal's structure or ground state is in some doubt; see the notes after the results.", "structure": {"cell": {"a": 6.995, "c": 19.522}, "sites": [["Li", "6a", 0, 0, 0], ["Ge", "6a", 0, 0, 0.1722], ["Br", "18b", 0.0131, 0.3882, 0.2633]], "relaxed_in": "r²SCAN+rVV10", "starting_structure": "a calculated one, made by putting other elements into a structure from the Materials Project or the Crystallography Open Database and relaxing it with the learned potential PET-OMat"}, "values": {"refractive_index_at_long_wavelengths": 2.1, "electronic_permittivity": 4.4, "refractive_index_at_589_nm": 2.2, "refractive_index_at_589_nm_by_polarisation": {"across c": 2.21, "along c": 2.18}, "birefringence_at_long_wavelengths": 0.026, "birefringence_at_589_nm": 0.033, "abbe_number": 15, "onset_of_direct_absorption_at_1_per_μm_eV": 3.56, "onset_above_band_gap_eV": 0.06, "onset_of_direct_absorption_at_10_per_μm_eV": 3.99, "direct_absorption_at_589_nm_per_μm": 0, "efficiency_of_an_ideal_solar_cell_0.5_μm_thick_by_direct_absorption_percent": 1.0}, "ground_state": {"method": "r²SCAN+rVV10", "program": "dft", "energy_above_hull_meV_per_atom": 17, "magnetic_order": "none"}, "notes_on_the_results": {"notes": ["Every transition is moved up by 0.51 eV, which makes the least direct gap 3.55 eV, as in HSE06. The band gap in HSE06 is 3.50 eV, and without phonons nothing is absorbed between the two.", "The transition across r²SCAN+rVV10's least direct gap, at Γ, is allowed: its Kane energy 2|p|²/m is 2.67 eV, as a mean over polarisations (4.0 across c and 0.00 along c). That is summed over the 2 transitions within about 0.03 eV of the lowest.", "Some polarisation reaches 1 per μm at 3.55 eV, and at 3.77 eV all of them do, a spread of 0.22 eV. By axis, it is first reached at 3.55 eV across c and 3.77 eV along c.", "Up to 11 eV, the mean ε₂, smoothed by 0.1 eV, has peaks of 4.8 at 4.6 eV, 6.5 at 6.1 eV and 4.7 at 8.9 eV.", "The remaining notes are on the crystal's structure and ground state.", "Another structure of this formula, one built by analogy with a form of RbGeBr₃, in space group Pna2_1, lies 8 meV per atom below the crystal."]}, "run_times": {"this_property": ["HSE06 single point with band energies (10 atoms, 50 k-points, bands at 2 k-points): 25 s on 16 vCPUs (AMD EPYC).", "r²SCAN+rVV10 single point with independent-particle optics (10 atoms, 4×4×4 k-mesh, 88 bands, k·p interpolation between the k-points): 32 s on 4 vCPUs (Intel Xeon).", "r²SCAN+rVV10 single point with independent-particle optics (10 atoms, 4×4×4 k-mesh, 1 k-point for the optics, 22 empty bands): 31 s on 4 vCPUs (Intel Xeon).", "Together these used 11 vCPU-minutes."]}}